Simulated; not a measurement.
{"formula": "CsKPdH4", "space_group": "I-4m2", "property": "spin–orbit splittings at the band edges", "method": {"name": "r²SCAN with spin–orbit coupling", "program": "dft", "known_error": "In our tests on 11 semiconductors with no atom heavier than tellurium, r²SCAN's split-off energies were typically 5% under the measured ones (in Carrier and Wei, arXiv:cond-mat/0403409), while its gaps are usually too narrow, and its spin splittings have had only one test against measurement (Sakano et al., arXiv:1205.3005)."}, "notes": ["The bands, and so the gap, were made self-consistent with spin–orbit coupling, with no atom moved.", "Coordinates of k are in the reciprocal axes of the conventional cell.", "The remaining notes are on the crystal's structure and ground state.", "The gap in r²SCAN is typically 20 to 30% too narrow, by our tests."], "values": {"r²SCAN_gap_without_the_coupling_eV": 2.84, "r²SCAN_gap_with_the_coupling_eV": 2.78, "valence_top_at": "zone-boundary point k = (0.5, 0.5, 0.5)", "conduction_bottom_at": "near k = (0, 0, 0.92)", "valence_spin_splitting_meV": 30, "conduction_spin_splitting_meV": 0, "conduction_spin_splitting_coefficient_α_eV_Å": "under 0.05"}, "structure": {"cell": {"a": 6.139, "c": 8.233}, "sites": [["Cs", "2a", 0, 0, 0], ["K", "2b", 0, 0, 0.5], ["Pd", "2c", 0, 0.5, 0.25], ["H", "8h", 0.1898, 0.6898, 0.25]], "relaxed_in": "r²SCAN", "starting_structure": "a calculated one from the Open Quantum Materials Database"}, "ground_state": {"method": "r²SCAN", "program": "dft", "energy_above_hull_meV_per_atom": 26, "magnetic_order": "none"}, "notes_on_the_results": {"notes": ["Without the coupling, neither edge is a threefold level that lies clear of the other bands, so no split-off energy is given.", "Spins at the valence edge: the band's two branches lie 30 meV apart, with their spins along [0 0 1]. The edge is a valley away from the k-points at which time reversal makes them meet, so it has no linear coefficient. Of such points the band comes nearest to the edge at the zone-boundary point k = (0.5, 0.5, 0), 16 meV lower, near which its branches part by 2αk, with α of 0.06 eV Å in every direction.", "Spins at the conduction edge: the band's two branches lie within 1 meV of each other. Near the zone-boundary point k = (0, 0, 1) they have no splitting that is linear in k, or one with a coefficient under 0.05 eV Å. The fit gives about 0.015, which is too small to be resolved here."]}, "run_times": {"this_property": ["r²SCAN+SOC single point with band energies (7 atoms, 75 k-points, with a search for the band edges over many further k-points): 17 s on 16 vCPUs (Intel Xeon)."]}}